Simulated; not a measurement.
{"material": "amorphous Ba₀.₇La₀.₃O₁.₁₅ on GaN", "family": "amorphous insulators on GaN and silicon carbide", "design": {"channel": "GaN", "host": "Ba", "guest": "La", "share": 0.3, "nitrogen": 0}, "what": "one cell of amorphous Ba₀.₇La₀.₃O₁.₁₅", "formula": "Ba28La12O46", "method": "Quenched from the melt with the learned potential PET-MAD, which also gave the vibrations, and relaxed with its cell in r²SCAN (our DFT code). The gap with vibrations is from one snapshot, so its difference from the gap at rest is noisy. A gap is at Γ. It passes over one filled level for every 20 anions, and up to as many empty ones that are spread over fewer than ten atoms. The optical permittivity is from r²SCAN in VASP.", "check_against_measurements": {"summary": "Barriers for holes were compared with 18 photoemission values from three groups, mostly of simple oxides on GaN. A change of insulator within one group's values was 0.63 eV off, against 1.03 eV for predicting no change, but among the metal oxides alone it was hardly better than predicting no change. Barriers for electrons failed the same check (1.6 eV off, no better than no change), and oxynitrides, the interface's own dipole and the other properties are unchecked.", "properties": {"barrier for holes": {"bar": "missed, with an error in a change of 0.63 eV, where 0.5 was allowed and predicting no change gives 1.03", "least_change_taken_as_resolved": "0.65 eV"}}, "failed": {"barrier for electrons": "an error in a change of 1.63 eV, against a bar of 0.50 and 1.60 for predicting no change"}}, "known_limit": "Against 12 measured cases on GaN and SiC, ten of this method's conduction edges were within about 0.8 eV, as often high as low. MgO's was about 3 eV too low, and that of an oxide of Al and Ti 1.5 eV too high. So a change in the barrier for electrons between insulators was no better than predicting none.", "caveats": ["By our own rule, a cell is partly crystallised if its cations' strongest Bragg peak is over half a perfect crystal's. Glassy ones have 0.15 to 0.4 of it, and some lie between.", "The hybrid's gaps of these glasses can miss those of real films by about 2 eV either way. Silica's is 9.9 eV against a measured 8.9 (Afanas'ev and Stesmans, 2000), and MgO's barriers on GaN are 2.3 eV for holes and 0.1 for electrons, against a measured 1.2 and 2.8 (Supardan and colleagues, 2019)."], "quench_ps": 14.1, "partly_crystallised": false, "density_g_cm3": 5.361, "optical_permittivity_zz": 3.715, "gap_ev": {"r2scan": 2.374, "hse06": 3.282, "dielectric_dependent_pbe0": 4.155, "dielectric_dependent_pbe0_with_vibrations": 4.058}, "cations": {"Ba": {"anions_around": 4.893, "median_bond_angstrom": 2.64}, "La": {"anions_around": 5.417, "median_bond_angstrom": 2.452}}, "largest_force_left_ev_angstrom": 0.028, "structure_from_learned_potential": {"lattice_angstrom": [[12.447, 0.0, 0.0], [0.0, 12.447, 0.0], [0.0, 0.0, 12.447]], "sites_fractional": [["O", 0.8157, 0.216, 0.5155], ["La", 0.4263, 0.3075, 0.6959], ["Ba", 0.0362, 0.2366, 0.8672], ["O", 0.6742, 0.4153, 0.4668], ["Ba", 0.4673, 0.7274, 0.3438], ["O", 0.0925, 0.3725, 0.3653], ["Ba", 0.8244, 0.3073, 0.0815], ["O", 0.2095, 0.8986, 0.7327], ["O", 0.1082, 0.7216, 0.2659], ["Ba", 0.0157, 0.7621, 0.6424], ["La", 0.6719, 0.2464, 0.4006], ["La", 0.3406, 0.9944, 0.8547], ["Ba", 0.6391, 0.1272, 0.8866], ["O", 0.3289, 0.9409, 0.5087], ["Ba", 0.3492, 0.0518, 0.3394], ["O", 0.2834, 0.8688, 0.9824], ["La", 0.3234, 0.7973, 0.6154], ["O", 0.6852, 0.8983, 0.9549], ["O", 0.3656, 0.5361, 0.3171], ["O", 0.2038, 0.3591, 0.796], ["O", 0.2044, 0.1763, 0.4784], ["O", 0.6461, 0.6631, 0.3969], ["O", 0.6867, 0.1509, 0.0895], ["O", 0.0634, 0.6474, 0.8261], ["O", 0.1869, 0.0985, 0.9166], ["Ba", 0.6922, 0.5121, 0.2534], ["Ba", 0.4878, 0.9022, 0.075], ["La", 0.6039, 0.4343, 0.9098], ["Ba", 0.1124, 0.3748, 0.1499], ["O", 0.0103, 0.1931, 0.0923], ["O", 0.7878, 0.3276, 0.2808], ["O", 0.0347, 0.9549, 0.538], ["Ba", 0.8177, 0.9711, 0.0929], ["O", 0.3608, 0.1242, 0.7106], ["O", 0.3852, 0.8856, 0.2443], ["O", 0.4843, 0.6755, 0.1342], ["La", 0.3977, 0.5022, 0.1221], ["Ba", 0.2644, 0.7463, 0.1388], ["Ba", 0.4565, 0.6446, 0.7973], ["O", 0.0315, 0.425, 0.9582], ["Ba", 0.1399, 0.8787, 0.3824], ["Ba", 0.487, 0.5019, 0.4965], ["O", 0.155, 0.0547, 0.2685], ["O", 0.2108, 0.5498, 0.0786], ["O", 0.5628, 0.3978, 0.0996], ["O", 0.3221, 0.3175, 0.1468], ["O", 0.7727, 0.5219, 0.0349], ["O", 0.5096, 0.2818, 0.8716], ["Ba", 0.1345, 0.348, 0.6052], ["La", 0.5199, 0.2196, 0.1311], ["O", 0.7932, 0.7948, 0.1833], ["Ba", 0.8754, 0.0554, 0.6229], ["O", 0.0435, 0.1714, 0.6735], ["La", 0.1253, 0.0487, 0.0888], ["Ba", 0.0313, 0.1729, 0.3743], ["O", 0.4625, 0.6773, 0.5901], ["O", 0.8452, 0.4721, 0.6456], ["La", 0.1811, 0.517, 0.8958], ["O", 0.3963, 0.4964, 0.9259], ["La", 0.6724, 0.8499, 0.7782], ["O", 0.5631, 0.2351, 0.5885], ["La", 0.7225, 0.3329, 0.6571], ["O", 0.5699, 0.4481, 0.7103], ["Ba", 0.1019, 0.8368, 0.8947], ["O", 0.4428, 0.0866, 0.0052], ["Ba", 0.9579, 0.6718, 0.1468], ["O", 0.5026, 0.1979, 0.3139], ["Ba", 0.3222, 0.2648, 0.9453], ["O", 0.8084, 0.7865, 0.6493], ["Ba", 0.6717, 0.6968, 0.0425], ["O", 0.69, 0.0225, 0.7149], ["O", 0.8823, 0.5924, 0.3164], ["O", 0.3283, 0.3916, 0.5607], ["O", 0.7522, 0.3247, 0.8508], ["Ba", 0.5144, 0.0372, 0.6027], ["Ba", 0.8936, 0.431, 0.4345], ["Ba", 0.8808, 0.5269, 0.8528], ["Ba", 0.8062, 0.7665, 0.3786], ["Ba", 0.3151, 0.3175, 0.3662], ["O", 0.6474, 0.6565, 0.8342], ["O", 0.0117, 0.9093, 0.0594], ["O", 0.4718, 0.8785, 0.7604], ["La", 0.183, 0.0596, 0.6205], ["Ba", 0.6973, 0.6181, 0.6097], ["O", 0.1791, 0.7184, 0.5273], ["Ba", 0.1711, 0.5749, 0.3845]]}, "structure_after_r2scan": {"lattice_angstrom": [[11.394, 0.448, 0.131], [0.448, 13.338, -0.374], [0.131, -0.374, 12.764]], "sites_fractional": [["O", 0.8356, 0.2268, 0.4966], ["La", 0.4154, 0.3059, 0.706], ["Ba", 0.0017, 0.2452, 0.8699], ["O", 0.667, 0.4147, 0.4958], ["Ba", 0.47, 0.7153, 0.3439], ["O", 0.0894, 0.3691, 0.3807], ["Ba", 0.8092, 0.282, 0.0936], ["O", 0.2078, 0.8983, 0.724], ["O", 0.0939, 0.7404, 0.2519], ["Ba", 0.0264, 0.8161, 0.6161], ["La", 0.6664, 0.2615, 0.41], ["La", 0.3377, 0.992, 0.8457], ["Ba", 0.6329, 0.126, 0.8845], ["O", 0.3555, 0.9542, 0.5114], ["Ba", 0.3581, 0.0503, 0.346], ["O", 0.2999, 0.8711, 0.9763], ["La", 0.3488, 0.8143, 0.6048], ["O", 0.6597, 0.8919, 0.955], ["O", 0.3636, 0.5272, 0.3302], ["O", 0.2219, 0.3619, 0.7938], ["O", 0.217, 0.1703, 0.4786], ["O", 0.6739, 0.6427, 0.3916], ["O", 0.6852, 0.1337, 0.0827], ["O", 0.0652, 0.6486, 0.8989], ["O", 0.1676, 0.0883, 0.8992], ["Ba", 0.7, 0.5153, 0.2221], ["Ba", 0.4769, 0.9302, 0.0845], ["La", 0.5959, 0.4131, 0.9264], ["Ba", 0.0814, 0.3862, 0.1666], ["O", 0.0217, 0.206, 0.0887], ["O", 0.7896, 0.3299, 0.2847], ["O", 0.0394, 0.9783, 0.5285], ["Ba", 0.7988, 0.9509, 0.0964], ["O", 0.3688, 0.1231, 0.7208], ["O", 0.3698, 0.8665, 0.2488], ["O", 0.4867, 0.6458, 0.1603], ["La", 0.3908, 0.4889, 0.1455], ["Ba", 0.2747, 0.7413, 0.1195], ["Ba", 0.4701, 0.624, 0.796], ["O", 0.0337, 0.4193, 0.9667], ["Ba", 0.1535, 0.8882, 0.359], ["Ba", 0.4654, 0.507, 0.5095], ["O", 0.1587, 0.0565, 0.2582], ["O", 0.1943, 0.5443, 0.1086], ["O", 0.5702, 0.3738, 0.1108], ["O", 0.314, 0.3217, 0.154], ["O", 0.7412, 0.522, 0.0174], ["O", 0.4862, 0.2785, 0.8876], ["Ba", 0.1049, 0.3539, 0.618], ["La", 0.5005, 0.2172, 0.1373], ["O", 0.7777, 0.7738, 0.1683], ["Ba", 0.8665, 0.0841, 0.6145], ["O", 0.034, 0.1845, 0.6785], ["La", 0.1298, 0.0561, 0.0801], ["Ba", 0.0263, 0.1839, 0.3712], ["O", 0.4799, 0.6729, 0.6065], ["O", 0.8782, 0.4597, 0.6535], ["La", 0.1898, 0.5054, 0.9188], ["O", 0.4042, 0.5164, 0.9517], ["La", 0.679, 0.8487, 0.7724], ["O", 0.587, 0.2291, 0.5985], ["La", 0.7327, 0.343, 0.6621], ["O", 0.5626, 0.4411, 0.7361], ["Ba", 0.1002, 0.8366, 0.8914], ["O", 0.4088, 0.0911, 0.0167], ["Ba", 0.9773, 0.6546, 0.1098], ["O", 0.5042, 0.1896, 0.3139], ["Ba", 0.2839, 0.2493, 0.9521], ["O", 0.8128, 0.783, 0.6257], ["Ba", 0.6446, 0.6989, 0.0298], ["O", 0.7113, 0.0124, 0.7304], ["O", 0.9234, 0.5617, 0.2736], ["O", 0.3235, 0.388, 0.5712], ["O", 0.7628, 0.2996, 0.8488], ["Ba", 0.534, 0.0435, 0.6046], ["Ba", 0.8817, 0.4439, 0.4255], ["Ba", 0.875, 0.5372, 0.8529], ["Ba", 0.8369, 0.7406, 0.347], ["Ba", 0.3073, 0.3191, 0.3813], ["O", 0.6732, 0.6709, 0.8165], ["O", 0.0065, 0.932, 0.0439], ["O", 0.4817, 0.8921, 0.7311], ["La", 0.191, 0.0735, 0.617], ["Ba", 0.713, 0.6239, 0.5981], ["O", 0.1966, 0.7412, 0.4988], ["Ba", 0.1495, 0.5943, 0.3633]]}, "run_times": ["r²SCAN and HSE06 on the channel's crystal in our DFT code (4 atoms): 11 s on 16 vCPUs (Intel Xeon).", "melt, quench and vibrations of the glass with PET-MAD, 6 runs (86 atoms): 1,152 to 1,899 s each on 4 vCPUs (AMD EPYC).", "r²SCAN relaxation of the glass in our DFT code, 6 runs (86 atoms): 140 to 1,143 s each on 16 vCPUs (AMD EPYC, Intel Xeon).", "levels of the glass in our DFT code, once with HSE06 and twice with dielectric-dependent PBE0, 6 runs (86 atoms): 268 to 925 s each on 16 vCPUs (AMD EPYC, Intel Xeon).", "melt and quench of the insulator on the channel with PET-MAD, 10 runs (276 atoms): 622 to 3,044 s each on 16 vCPUs (AMD EPYC, Intel Xeon).", "r²SCAN relaxation of the stack in our DFT code, 10 runs (366 atoms): 561 to 1,652 s each on 16 vCPUs (AMD EPYC, Intel Xeon)."]}